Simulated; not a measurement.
{"formula": "MnV2O5", "space_group": "Cmcm", "property": "phonon spectrum", "method": {"name": "harmonic phonons by finite displacements in r²SCAN+U", "program": "The DFT code for the forces and phonopy 4.13 for the interpolation, with our own scripts for the force constants and sums", "known_error": "In our tests of r²SCAN on magnetic insulators, mostly with a U, the highest optical frequency at Γ, without any longitudinal shift, was typically 1% from the measured one and at worst 35% (17 crystals), and the entropy, which lacks the spins' part, up to 22% too low (4)."}, "notes": ["The force constants are from frozen waves at 8 distinct wavevectors, on a superlattice that is at least 7 Å across.", "Its magnetic state has less symmetry than its space group, as has any distortion that comes with it, which can split modes, and where it makes two kinds of one named point, the softer is listed.", "The LO–TO splitting is from Born charges and ε∞ found by perturbation theory with PBEsol+U, on the crystal as relaxed in PBEsol+U, with a U of 3.9 eV on Mn and 2.4 eV on V, so the longitudinal modes and the highest frequency are less sure than the rest.", "The sums over the modes are given whether or not the crystal survives to each temperature, and leave out anharmonicity, thermal expansion and the spins' part.", "An instability between the calculated wavevectors could be missed, as could a weak one to a uniform strain.", "The Debye temperature is that of a Debye spectrum with the same mean frequency, and can lie far from the usual one, which rests on the sound waves.", "Wavevectors q are in the reciprocal axes of the conventional cell. After ≡ comes the shortest equivalent one.", "The remaining notes are on the crystal's structure and ground state.", "In our tests on oxides, the gap in r²SCAN with a U missed measured ones by 0.5 eV on average, and was about as often too wide as too narrow.", "r²SCAN+U can choose the wrong magnetic order, or give one to a crystal that really has none."], "caution": "Some of these results are doubtful; see the notes after them.", "structure": {"cell": {"a": 3.771, "b": 9.567, "c": 10.141}, "sites": [["Mn", "4c", 0, 0.1856, 0.25], ["V", "8f", 0, 0.1395, 0.5698], ["O", "4c", 0, 0.7813, 0.25], ["O", "8f", 0, 0.0354, 0.1117], ["O", "8f", 0, 0.3055, 0.0594]], "relaxed_in": "r²SCAN+U (U = 1.7 eV on Mn and 1 eV on V)", "starting_structure": "a calculated one from the Alexandria database"}, "values": {"has_imaginary_modes": false, "highest_frequency_cm-1": 794, "optical_frequencies_at_gamma_cm-1": [111, 123, 128, 145, 168, 172, 184, 205, 214, 232, 234, 239, 249, 259, 273, 273, 286, 300, 322, 324, 328, 334, 356, 357, 367, 406, 426, 433, 439, 455, 456, 478, 478, 478, 505, 508, 519, 564, 573, 617, 623, 722, 747, 761, 774], "frequencies_at_zone_boundary_cm-1": {"q = (0, 0, 1/2)": [64, 64, 67, 67, 122, 122, 157, 157, 178, 178, 198, 198, 235, 235, 247, 247, 272, 272, 274, 274, 313, 313, 330, 330, 351, 351, 380, 380, 417, 417, 441, 441, 468, 468, 486, 486, 496, 496, 543, 543, 581, 581, 620, 620, 734, 734, 770, 770], "q = (1, 0, 0) ≡ (0, 1, 0)": [77, 120, 127, 135, 151, 154, 163, 169, 178, 180, 182, 185, 195, 200, 239, 251, 282, 290, 290, 297, 304, 312, 315, 333, 333, 340, 360, 381, 409, 430, 431, 446, 457, 458, 473, 479, 484, 491, 504, 507, 563, 565, 619, 625, 755, 773, 773, 794], "q = (1, 0, 1/2) ≡ (0, 1, 1/2)": [102, 102, 140, 140, 158, 158, 166, 166, 172, 172, 184, 184, 188, 188, 252, 252, 280, 280, 293, 293, 310, 310, 310, 310, 347, 347, 388, 388, 402, 402, 439, 439, 452, 452, 488, 488, 494, 494, 495, 495, 563, 563, 622, 622, 764, 764, 783, 783], "q = (1/2, 1/2, 0)": [104, 128, 150, 151, 162, 163, 182, 193, 196, 197, 199, 221, 247, 249, 272, 274, 282, 298, 300, 313, 314, 324, 330, 349, 375, 379, 386, 387, 389, 397, 425, 425, 443, 449, 459, 473, 496, 500, 513, 515, 642, 653, 689, 704, 738, 757, 770, 770], "q = (1/2, 1/2, 1/2)": [120, 120, 151, 151, 159, 159, 183, 183, 199, 199, 213, 213, 264, 264, 270, 270, 283, 283, 292, 292, 314, 314, 348, 348, 378, 378, 394, 394, 404, 404, 417, 417, 444, 444, 459, 459, 500, 500, 515, 515, 646, 646, 697, 697, 747, 747, 770, 770]}, "dispersion_cm-1": {"(ζ, 0, 0)": {"ζ = 0": [0, 0, 0, 111, 123, 128, 145, 168, 172, 184, 205, 214, 232, 234, 239, 249, 259, 273, 277, 286, 300, 322, 324, 328, 334, 356, 357, 367, 406, 426, 439, 455, 456, 478, 478, 478, 488, 505, 519, 564, 573, 617, 623, 720, 722, 747, 761, 774], "ζ = 1/2*": [116, 130, 148, 161, 162, 162, 175, 184, 189, 196, 201, 221, 241, 245, 271, 271, 288, 306, 307, 312, 318, 328, 329, 357, 367, 378, 382, 387, 388, 402, 413, 427, 442, 453, 458, 475, 495, 503, 514, 520, 640, 651, 688, 703, 734, 758, 768, 771], "ζ = 1": [77, 120, 127, 135, 151, 154, 163, 169, 178, 180, 182, 185, 195, 200, 239, 251, 282, 290, 290, 297, 304, 312, 315, 333, 333, 340, 360, 381, 409, 430, 431, 446, 457, 458, 473, 479, 484, 491, 504, 507, 563, 565, 619, 625, 755, 773, 773, 794]}, "(0, ζ, 0)": {"ζ = 0": [0, 0, 0, 111, 123, 128, 145, 168, 172, 184, 205, 215, 232, 234, 239, 249, 267, 273, 273, 286, 300, 322, 324, 333, 334, 356, 357, 391, 406, 433, 439, 455, 456, 478, 478, 478, 503, 505, 508, 519, 570, 573, 617, 623, 747, 761, 771, 774], "ζ = 1/2*": [43, 71, 129, 129, 135, 142, 143, 170, 172, 189, 194, 206, 210, 211, 223, 248, 250, 285, 289, 304, 308, 319, 330, 330, 331, 344, 353, 383, 410, 429, 436, 456, 459, 464, 473, 476, 476, 509, 510, 522, 557, 567, 618, 626, 763, 768, 768, 779], "ζ = 1": [77, 120, 127, 135, 151, 154, 163, 169, 178, 180, 182, 185, 195, 200, 239, 251, 282, 290, 290, 297, 304, 312, 315, 333, 333, 340, 360, 381, 409, 430, 431, 446, 457, 458, 473, 479, 484, 491, 504, 507, 563, 565, 619, 625, 755, 773, 773, 794]}, "(0, 0, ζ)": {"ζ = 0": [0, 0, 0, 112, 125, 128, 145, 168, 172, 184, 205, 214, 232, 234, 239, 250, 259, 273, 273, 286, 300, 322, 328, 334, 351, 356, 367, 390, 406, 426, 433, 455, 456, 478, 478, 478, 505, 508, 513, 564, 573, 594, 617, 623, 722, 758, 761, 774], "ζ = 1/4*": [33, 34, 63, 93, 100, 142, 166, 169, 172, 173, 182, 216, 234, 237, 244, 250, 258, 273, 274, 282, 305, 321, 330, 330, 351, 353, 372, 387, 410, 424, 435, 449, 460, 475, 480, 485, 496, 505, 526, 558, 575, 590, 618, 622, 725, 747, 766, 772], "ζ = 1/2": [64, 64, 67, 67, 122, 122, 157, 157, 178, 178, 198, 198, 235, 235, 247, 247, 272, 272, 274, 274, 313, 313, 330, 330, 351, 351, 380, 380, 417, 417, 441, 441, 468, 468, 486, 486, 496, 496, 543, 543, 581, 581, 620, 620, 734, 734, 770, 770]}}, "density_of_states": {"bin_width_cm-1": 40, "percent_of_modes": [0, 1, 3, 7, 12, 5, 7, 11, 8, 7, 7, 7, 8, 2, 1, 2, 3, 2, 3, 5]}, "mean_frequency_cm-1": 374, "mean_frequency_by_element_cm-1": {"Mn": 217, "V": 319, "O": 428}, "debye_temperature_of_the_mean_frequency_K": 718, "widest_gap_cm-1": 0, "zero_point_energy_meV_per_atom": 69.6, "vibrational_free_energy_meV_per_atom": {"50 K": 70, "100 K": 69, "200 K": 61, "298 K": 47, "600 K": -32, "1000 K": -192}, "vibrational_entropy_J_per_K_mol_atoms": {"50 K": 0.6, "100 K": 3.3, "200 K": 10.6, "298 K": 17.3, "600 K": 32.1, "1000 K": 44.2}, "isochoric_heat_capacity_J_per_K_mol_atoms": {"50 K": 1.7, "100 K": 6.6, "200 K": 14.6, "298 K": 18.8, "600 K": 23.0, "1000 K": 24.2}, "isochoric_specific_heat_at_298_K_J_per_g_K": 0.635, "mean_on_site_force_constant_N_per_m": {"Mn": 181, "V": 381, "O": 206}, "rms_displacement_along_one_axis_at_298_K_Å": null, "rms_displacement_along_one_axis_at_0_K_Å": null, "rms_displacement_by_axis_at_298_K_Å": null}, "ground_state": {"method": "r²SCAN+U", "program": "dft", "energy_above_hull_meV_per_atom": 24, "magnetic_order": "antiferromagnetic"}, "notes_on_the_results": {"notes": ["No mode is imaginary at the wavevectors that were calculated. Between them the interpolation dips to 8i cm⁻¹ in a few modes, which is probably its own error.", "The optical frequencies at Γ are without the shift of the longitudinal modes, which takes none above the highest.", "The zone's boundary is listed only where a wave doubles the cell. The softest mode there has 43% of its kinetic energy on V, 34% on O and 24% on Mn, and moves the atoms mostly along a.", "The spectrum has no gap wider than 6 cm⁻¹.", "The displacements are unsettled and may be far off, and the sums at 50 to 200 K are less sure than the rest, since they rest on the longest waves, which the interpolation makes too soft.", "The forces are those of its calculated antiferromagnetic order at 0 K.", "The dispersion's lines are in the reciprocal axes of the conventional cell, and run from Γ up to the wave that doubles the primitive cell. A point with * is interpolated, which is least sure for the lowest branches, and can make a real mode imaginary. At ζ = 0 the longitudinal modes have their shift for that direction. On a superlattice under 10 Å across, a low mode with * can be off by half or more, as one was in our test of HfVGe. The moments make some equivalent directions unlike. Each line is only one of those, and its indices don't say which. Here the interpolation may well make the lowest modes too soft."]}, "run_times": {"this_property": ["r²SCAN+U single point, 114 runs (spin-polarised): from 34 s (32 atoms, 72 k-points) to 3.0 min (64 atoms, 36 k-points) on 16 vCPUs, summing to 3.6 h.", "PBEsol+U single point, 2 runs (32 atoms, 36 k-points, spin-polarised): 25 to 36 s each on 4 vCPUs (AMD EPYC).", "PBEsol+U single point (32 atoms, 108 k-points, spin-polarised): 30 s on 16 vCPUs (AMD EPYC).", "PBEsol+U search for the lowest filling of the orbitals (32 atoms, 6 k-points, spin-polarised, light settings): 67 s on 4 vCPUs (AMD EPYC).", "PBEsol+U relaxation (32 atoms, 36 k-points, spin-polarised, 5 steps): 21 s on 16 vCPUs (AMD EPYC).", "PBEsol+U single point with band energies, 3 runs (32 atoms, 108 k-points, spin-polarised): from 22 s (bands at 9 k-points) to 47 s (bands at 77 k-points) on 16 vCPUs (AMD EPYC), summing to 1.8 min.", "PBEsol+U DFPT permittivity and Born charges with their ground state (32 atoms, 72 k-points, further k-points of its own for the field's response, spin-polarised): 3.6 min on 16 vCPUs (AMD EPYC).", "phonopy, phonon spectrum and thermal properties from given force constants (16 atoms): 5 s on 4 vCPUs (AMD EPYC).", "phonopy, phonon density of states from given force constants (16 atoms): 5 s on 4 vCPUs (Intel Xeon).", "phonopy, phonon dispersion from given force constants (16 atoms): 1 s on 4 vCPUs (AMD EPYC).", "Together these used 59 vCPU-hours."]}}